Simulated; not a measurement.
{"formula": "BaYPt2Ga2", "space_group": "P-3m1", "property": "plasma frequency and Fermi velocity", "method": {"name": "r²SCAN", "program": "The DFT code and BoltzTraP2 26.3.1", "known_error": "In our tests on 28 metals, its plasma frequencies missed the measured ones by 13% in the median and were mostly too high, most of all in the magnets Fe and FeSn, at 1.7 and 2.6 times the measured."}, "notes": ["BoltzTraP2 interpolated the bands from 415 irreducible k-points. The sums over the Fermi surface are at 300 K, without spin–orbit coupling. The plasma frequency is Drude's, unscreened. All electrons are taken to have one mean free path λ, which isn't calculated. Correlations that make electrons heavier are left out."], "structure": {"cell": {"a": 4.455, "c": 8.116}, "sites": [["Ba", "1a", 0, 0, 0], ["Y", "1b", 0, 0, 0.5], ["Pt", "2d", "1/3", "2/3", 0.3056], ["Ga", "2d", "1/3", "2/3", 0.7024]], "relaxed_in": "r²SCAN", "starting_structure": "a calculated one from the Alexandria database"}, "values": {"plasma_frequency_eV": 4.41, "rms_fermi_velocity_1e5_m_per_s": 5.62, "resistivity_times_mean_free_path_1e-16_ohm_m2": 15.9, "lowest_plasma_frequency_eV": 2.19, "highest_plasma_frequency_eV": 5.18, "resistivity_times_mean_free_path_along_best_axis_1e-16_ohm_m2": 12.2, "resistivity_times_mean_free_path_along_worst_axis_1e-16_ohm_m2": 40.8}, "ground_state": {"method": "r²SCAN", "program": "dft", "energy_above_hull_meV_per_atom": 38, "magnetic_order": "none"}, "notes_on_the_results": {"notes": ["The plasma frequency is 5.18 eV in the ab plane and 2.19 along c, with a root mean square of 4.41. On their own k-mesh, these sums have 0.55 states per eV and atom at the Fermi level.", "The resistivity times λ is 12.2 × 10⁻¹⁶ Ω m² in the ab plane and 40.8 along c, with a harmonic mean of 15.9."]}, "run_times": {"this_property": ["r²SCAN single point with band energies, 2 runs (6 atoms, 375 k-points): 18 s (bands at 76 k-points) and 26 s (bands at 192 k-points) on 4 vCPUs (AMD EPYC).", "r²SCAN single point with band energies, 3 runs (6 atoms, 375 k-points): from 9 s to 9 s (both of those: bands at 320 k-points) on 16 vCPUs (AMD EPYC), summing to 27 s.", "BoltzTraP2, band interpolation and Boltzmann transport, 3 runs (6 atoms, 5 bands): from 5 s (192 irreducible k-points) to 7 s (415 irreducible k-points) on 4 vCPUs (AMD EPYC), summing to 18 s.", "Together these used 11 vCPU-minutes."]}}